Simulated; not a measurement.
{"material": "amorphous Al₈₂Si₁₈ oxynitride with 50% N", "nominal_atomic_percent": {"Al": 36.09, "N": 27.99, "O": 27.99, "Si": 7.92}, "how_its_cells_were_made": "The learned potential PET-MAD-S 1.6 cooled 6 melts of about 100 atoms (starting temperature 3600 to 4400 K) at 79 to 96 K/ps, with its pressure corrected to DFT's, to 45% of their starting temperature, and then to 300 K in a few ps. VASP, in r²SCAN+rVV10 without spin, then relaxed each glass's atoms and volume at 0 K. Springs kept the hot anions from pairing. So fast a quench leaves more disorder than a real glass has, and the composition may really crystallise or unmix.", "cell": "Number 3 of 6. One cell's values scatter about the glass's.", "atoms_in_the_cell": {"Al": 36, "N": 28, "O": 28, "Si": 8}, "structure": {"method": "A learned potential's quench, last relaxed in r²SCAN+rVV10 by our DFT code.", "cubic_cell_side_angstrom": 10.259, "positions_angstrom": {"Al": [[1.93, 3.18, 2.43], [6.38, 2.3, 5.67], [4.24, 0.48, 5.67], [3.91, 9.32, 9.13], [10.15, 2.1, 1.29], [8.16, 1.59, 7.31], [0.2, 0.34, 9.17], [3.21, 8.42, 6.74], [5.5, 2.34, 8.57], [1.15, 0.88, 5.97], [6.62, 4.28, 3.6], [7.31, 3.81, 1.14], [5.2, 7.84, 4.51], [5.35, 7.66, 1.51], [2.63, 7.75, 2.47], [2.51, 0.51, 1.26], [6.37, 9.22, 6.6], [0.44, 8.86, 0.84], [3.91, 5.47, 3.52], [1.51, 5.15, 0.76], [4.41, 4.62, 0.88], [6.68, 6.15, 9.74], [10.07, 6.85, 3.25], [5.37, 6.01, 6.42], [1.7, 9.3, 4.25], [9.17, 4.04, 5.79], [3.44, 3.45, 5.75], [8.14, 6.88, 5.94], [7.63, 4.5, 7.92], [9.16, 9.22, 3.86], [9.69, 4.35, 2.97], [0.15, 5.9, 7.85], [9.33, 1.58, 4.28], [3.52, 4.44, 8.6], [0.67, 2.89, 7.39], [4.78, 2.14, 2.87]], "N": [[0.66, 0.49, 0.73], [0.14, 2.65, 3.07], [8.01, 7.3, 0.01], [9.54, 8.36, 2.2], [2.96, 4.68, 2.14], [10.16, 5.16, 4.57], [0.19, 0.03, 4.55], [1.93, 7.79, 0.82], [4.28, 7.21, 2.98], [6.48, 7.5, 5.84], [3.24, 0.65, 9.81], [5.41, 9.67, 4.67], [5.23, 8.67, 10.21], [5.64, 3.64, 2.12], [2.6, 9.89, 5.71], [8.39, 2.38, 1.02], [7.86, 9.86, 0.51], [6.82, 2.94, 7.38], [4.65, 2.24, 4.88], [2.71, 8.13, 8.43], [9.53, 2.13, 6.08], [6.75, 8.41, 2.53], [9.67, 4.26, 7.63], [3.12, 5.59, 9.91], [1.51, 7.35, 3.98], [1.2, 1.06, 7.86], [6.33, 1.07, 9.5], [7.33, 9.03, 8.21]], "O": [[7.48, 4.54, 9.78], [4.0, 7.17, 5.8], [2.72, 4.9, 4.78], [8.93, 1.24, 8.89], [6.27, 5.84, 8.05], [10.02, 8.86, 9.31], [0.21, 5.6, 1.97], [4.68, 9.51, 7.31], [9.03, 7.64, 4.62], [7.54, 3.01, 4.5], [9.05, 7.09, 7.58], [1.87, 2.63, 5.92], [7.01, 0.67, 6.28], [1.1, 3.36, 0.79], [5.68, 0.77, 2.36], [4.16, 4.6, 6.96], [8.0, 4.78, 2.58], [1.34, 6.26, 6.62], [2.2, 3.23, 8.5], [7.81, 5.15, 6.08], [5.41, 5.18, 4.56], [4.71, 3.57, 9.6], [7.97, 0.27, 3.7], [3.07, 1.85, 2.32], [4.05, 1.79, 7.51], [0.79, 6.17, 9.44], [5.6, 6.02, 0.84], [2.47, 9.55, 2.66]], "Si": [[8.58, 8.11, 8.85], [2.27, 7.04, 9.59], [8.03, 8.41, 1.36], [7.83, 1.21, 0.01], [6.52, 9.61, 9.65], [1.4, 5.91, 5.04], [2.71, 1.59, 8.53], [6.4, 9.96, 3.3]]}}, "density": {"method": "The volume that VASP's r²SCAN+rVV10 gave after the learned potential's quench.", "known_error": "It was 4% from the measured density (root mean square) in 45 oxide glasses and dense films.", "g_per_cm3": 3.13}, "thermal_conductivity": {"method": "Calculated by the harmonic theory of Allen and Feldman, in r²SCAN+rVV10 without spin, by our plane-wave PAW DFT code. That relaxed the cell's atoms again at its volume, to 0.003 eV/Å, and found its force constants by perturbation theory, at 500 eV and Γ. They were interpolated to 4×4×4 wavevectors, with the long-ranged forces of the Born charges. A mode's diffusivity sums its couplings to the others by the heat flux, and we gave that sum's delta function a Gaussian's standard deviation of 1.6 meV, which is four spacings of the lower half of the modes. The modes have Bose–Einstein statistics, and the structure is frozen at every temperature. Anharmonicity, the long free paths of sound waves, any electrons' heat and a film's interfaces are left out.", "known_error": "It usually reads low, and it failed its check on films. For about 55 bulk oxide glasses at room temperature, it gave a median 0.8 of the measured value, and 0.65 to 1.1 for eight in ten. About a quarter of those were measured as diffusivities, which we multiplied by our own heat capacities. For 19 oxide and nitride films the median was 0.8 too, but that range was 0.5 to 1.6, and it predicted the changes between one laboratory's films no better than assuming none. In–Zn and In–Ga–Zn oxides read 0.45 to 0.75, and no oxide of Hf or Zr could be checked. Other temperatures are nearly unchecked, and the cold values can be much lower still, as Si₃N₄'s was at 100 K.", "cautions": ["Some of these results are doubtful; see the notes after them."], "at_300_k_w_per_m_k": 1.5, "along_x_y_and_z_at_300_k_w_per_m_k": [1.48, 1.54, 1.49], "by_temperature_w_per_m_k": {"100 K": 0.555, "150 K": 0.898, "200 K": 1.16, "250 K": 1.36, "300 K": 1.5, "400 K": 1.69, "500 K": 1.8, "600 K": 1.86}, "notes_on_the_results": {"cautions": ["In this cell, halving or doubling the Gaussian changes the value at 100 K by 13%."]}}, "dielectric_response": {"method": "Perturbation theory in r²SCAN+rVV10 by our DFT code, on a shifted 2×2×2 mesh, with the ions' part from the harmonic modes at Γ. One soft mode can dominate that part in a cell.", "known_error": "These weren't themselves checked against measurements. In 356 oxide cells both constants were a median 2% above those of a method in VASP, whose static constant erred by about 25% against measured oxides. That one was 1.6 to 1.8 times too high for five of nine films with much La or Zr, and only 0.4 to 0.6 of the four highest measured constants, those of Nb₂O₅, SrTa₂O₆, LaLuO₃ and a bismuth borate.", "electronic_dielectric_constant": 3.54, "static_dielectric_constant": 9.49, "mean_born_charges_e": {"Al": 2.74, "N": -2.35, "O": -2.05, "Si": 3.06}}, "run_times": ["r²SCAN+rVV10 relaxation, perturbation theory with a field and Allen–Feldman sums in our DFT code (100 atoms): 341 s on 16 vCPUs (AMD EPYC)."]}